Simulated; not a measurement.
{"series": "CHCHCHCHC* → CHCHCHCH* + C*, on the clean faces of conductors", "what_changes": "the face", "about": "These values are gathered from the members' own records, and the series may have further members that aren't given here. A pair of members is compared in the methods that have both. The methods disagree on it if two put it in opposite orders, each by more than any stated margin, and it's otherwise too close to tell if one is within that margin. Signs are counted likewise. A percentage is null where the mean size is within the margin. Agreement between methods doesn't show that they're right.", "quantities": [{"quantity": "the reaction's energy, in eV", "methods_and_checks": ["Plane-wave PAW DFT. rev-vdW-DF2 made the structures and vibrations, from starts that learned potentials proposed, and r²SCAN+rVV10, optB88-vdW and RPBE are single points on those structures. optB88-vdW is close kin to rev-vdW-DF2, so their agreement shows little, and RPBE has no dispersion, so it binds large fragments too weakly. A star marks what is adsorbed. Each fragment is alone in its cell on a clean face, where a film that grows is crowded and rough. Energies are electronic, with no zero-point energy unless they say so. Against 9 binding energies of H, O and small molecules on Ru, Rh and Ir, derived from measurements, the mean absolute error was 0.33 eV (29% of the mean size) in rev-vdW-DF2, 0.49 (43%) in r²SCAN+rVV10, 0.33 (29%) in optB88-vdW and 0.29 (25%) in RPBE. In rev-vdW-DF2, all of them were too strong. RPBE's error is mostly that of NH₃ and two alkanes, which it binds too weakly or not at all. In rev-vdW-DF2, 7 differences between them of over 0.2 eV (0.61 on average) were 25% off, and 100% had the right sign. So rev-vdW-DF2 missed our pass mark (0.2 eV and 25%, with differences under 50% off and 85% right in sign). Trends between faces are barely tested. No measured case had a halogen, a precursor or a large ligand, or was on Mo or a compound."], "members": [{"member": "C54-TiSi₂(111)", "note": "CHCHCHCHC* moves an atom of the slab by 1.07 Å, so it doesn't simply lie on the face as that was cut. C* moves an atom of the slab by 1.31 Å, so it doesn't simply lie on the face as that was cut.", "rev-vdW-DF2": 0.09, "r²SCAN+rVV10": 0.16, "optB88-vdW": 0.24, "RPBE": 0.68}, {"member": "tetragonal MoSi₂(112)", "note": "CHCHCHCHC* moves an atom of the slab by 1.31 Å, so it doesn't simply lie on the face as that was cut. C* moves distant atoms of the slab by up to 0.43 Å, so its energy may include a change of the face itself.", "rev-vdW-DF2": 1.33, "r²SCAN+rVV10": 1.43, "optB88-vdW": 1.28, "RPBE": 1.16}], "agreement": {"margin": 0.05, "all methods but RPBE": {"on_each_member's_sign": {"agree": 2, "disagree": 0}, "on_each_pair's_order": {"agree": 1, "disagree": 0}}, "all methods": {"on_each_member's_sign": {"agree": 2, "disagree": 0}, "on_each_pair's_order": {"agree": 1, "disagree": 0}}, "r²SCAN+rVV10 against rev-vdW-DF2": {"on_each_member's_sign": {"agree": 2, "disagree": 0}, "on_each_pair's_order": {"agree": 1, "disagree": 0}, "mean_difference": 0.085, "mean_absolute_difference_as_percent_of_the_mean_size": 12.0, "mean_absolute_difference_in_changes_between_members_as_percent_of_their_mean_size": 2.4}, "optB88-vdW against rev-vdW-DF2": {"on_each_member's_sign": {"agree": 2, "disagree": 0}, "on_each_pair's_order": {"agree": 1, "disagree": 0}, "mean_difference": 0.05, "mean_absolute_difference_as_percent_of_the_mean_size": 14.1, "mean_absolute_difference_in_changes_between_members_as_percent_of_their_mean_size": 16.1}, "RPBE against rev-vdW-DF2": {"on_each_member's_sign": {"agree": 2, "disagree": 0}, "on_each_pair's_order": {"agree": 1, "disagree": 0}, "mean_difference": 0.21, "mean_absolute_difference_as_percent_of_the_mean_size": 53.5, "mean_absolute_difference_in_changes_between_members_as_percent_of_their_mean_size": 61.3}}}, {"quantity": "the barrier, as the rise from the reactants to the highest of them, the top and the products, in eV", "methods_and_checks": ["Plane-wave PAW DFT. rev-vdW-DF2 made the structures and vibrations, from starts that learned potentials proposed, and r²SCAN+rVV10, optB88-vdW and RPBE are single points on those structures. optB88-vdW is close kin to rev-vdW-DF2, so their agreement shows little, and RPBE has no dispersion, so it binds large fragments too weakly. A star marks what is adsorbed. Each fragment is alone in its cell on a clean face, where a film that grows is crowded and rough. Energies are electronic, with no zero-point energy unless they say so. Against 15 barriers of small molecules on Ru, Rh, Ir and NiAl, derived from measurements (three are those of functionals that match molecular beams, one of them RPBE), the mean absolute error was 0.41 eV (46% of the mean size) in rev-vdW-DF2, 0.50 (55%) in r²SCAN+rVV10, 0.35 (39%) in optB88-vdW and 0.16 (18%) in RPBE. On average rev-vdW-DF2 put the 7 from the gas 0.56 eV (77%) too low, the 5 splittings on the surface 0.29 eV (31%) too low and the 3 recombinations 0.28 eV (22%) too high. In rev-vdW-DF2, 29 differences between them of over 0.2 eV (0.87 on average) were 58% off, and 86% had the right sign. So rev-vdW-DF2 missed our pass mark (0.2 eV and 25%, with differences under 50% off and 85% right in sign). RPBE met it. Trends between faces are barely tested. No measured case had a halogen, a precursor or a large ligand, or was on Mo or a silicide."], "members": [{"member": "C54-TiSi₂(111)", "note": "CHCHCHCHC* moves an atom of the slab by 1.07 Å, so it doesn't simply lie on the face as that was cut. C* moves an atom of the slab by 1.31 Å, so it doesn't simply lie on the face as that was cut. The top moves an atom of the slab by 1.46 Å, so it doesn't simply lie on the face as that was cut.", "rev-vdW-DF2": 0.96, "r²SCAN+rVV10": 1.01, "optB88-vdW": 1.07, "RPBE": 1.31}, {"member": "tetragonal MoSi₂(112)", "note": "The saddle's mode hardly changes the reacting C–C distance, so it's mainly another motion, such as a turn, a slide or an approach to the slab. CHCHCHCHC* moves an atom of the slab by 1.31 Å, so it doesn't simply lie on the face as that was cut. C* moves distant atoms of the slab by up to 0.43 Å, so its energy may include a change of the face itself. ", "rev-vdW-DF2": 2.41, "r²SCAN+rVV10": 2.61, "optB88-vdW": 2.3, "RPBE": 2.25}], "agreement": {"margin": 0.05, "all methods but RPBE": {"on_each_member's_sign": {"agree": 2, "disagree": 0}, "on_each_pair's_order": {"agree": 1, "disagree": 0}}, "all methods": {"on_each_member's_sign": {"agree": 2, "disagree": 0}, "on_each_pair's_order": {"agree": 1, "disagree": 0}}, "r²SCAN+rVV10 against rev-vdW-DF2": {"on_each_member's_sign": {"agree": 2, "disagree": 0}, "on_each_pair's_order": {"agree": 1, "disagree": 0}, "mean_difference": 0.125, "mean_absolute_difference_as_percent_of_the_mean_size": 7.4, "mean_absolute_difference_in_changes_between_members_as_percent_of_their_mean_size": 10.3}, "optB88-vdW against rev-vdW-DF2": {"on_each_member's_sign": {"agree": 2, "disagree": 0}, "on_each_pair's_order": {"agree": 1, "disagree": 0}, "mean_difference": 0.0, "mean_absolute_difference_as_percent_of_the_mean_size": 6.5, "mean_absolute_difference_in_changes_between_members_as_percent_of_their_mean_size": 15.2}, "RPBE against rev-vdW-DF2": {"on_each_member's_sign": {"agree": 2, "disagree": 0}, "on_each_pair's_order": {"agree": 1, "disagree": 0}, "mean_difference": 0.095, "mean_absolute_difference_as_percent_of_the_mean_size": 15.1, "mean_absolute_difference_in_changes_between_members_as_percent_of_their_mean_size": 35.2}}}]}